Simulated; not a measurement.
{"series": "A molecule parts over two of the surface's atoms (the proton's relay: none; the surface: amorphous HfO₂ with 6.7 F per nm²; the site: 1; the cation's halogens: F₅; the atoms to which its halves are drawn: Hf and O)", "what_changes": "the etchant", "about": "These values are gathered from the members' own records, and the series may have further members that aren't given here. A pair of members is compared in the methods that have both. The methods disagree on it if two put it in opposite orders, each by more than any stated margin, and it's otherwise too close to tell if one is within that margin. Signs are counted likewise. A percentage is null where the mean size is within the margin. Agreement between methods doesn't show that they're right.", "quantities": [{"quantity": "the barrier from the lowest earlier minimum on the surface to the saddle, in eV", "methods_and_checks": ["Plane-wave PAW DFT on slabs in the DFT code, with no zero-point terms. A learned potential proposed the structures, r²SCAN+rVV10 converged them, and any other method is a single point on those. This sort of step hasn't been checked against measurements. Where 17 saddles from the same search were set against experiments, mostly for small molecules on silicon and metals, r²SCAN+rVV10's energy from the gas was off by 0.38 eV on average (70% of their mean size), and too low in 16. RPBE has no dispersion term, so can put a state that dispersion binds, as it does a large adsorbed molecule, far too high. The methods' agreement is therefore also counted without it."], "members": [{"member": "HCl", "note": "Its own record lists a doubt. It counts from an adsorbed form off the path, and 0.32 eV of it in r²SCAN+rVV10 is only the rise from there to the path's start.", "r²SCAN+rVV10": 0.62, "HSE06-D3(BJ)": 0.68, "rev-vdW-DF2": 0.59, "RPBE": 0.63, "ωB97M-V": 0.56}, {"member": "HF", "note": "Its own record lists a doubt. It counts from an adsorbed form off the path, and 0.77 eV of it in r²SCAN+rVV10 is only the rise from there to the path's start. ", "r²SCAN+rVV10": 0.82, "HSE06-D3(BJ)": 0.94, "rev-vdW-DF2": 0.8, "RPBE": 0.9, "ωB97M-V": 0.79}], "agreement": {"margin": 0.03, "all methods but RPBE": {"on_each_member's_sign": {"agree": 2, "disagree": 0}, "on_each_pair's_order": {"agree": 1, "disagree": 0}}, "all methods": {"on_each_member's_sign": {"agree": 2, "disagree": 0}, "on_each_pair's_order": {"agree": 1, "disagree": 0}}, "HSE06-D3(BJ) against r²SCAN+rVV10": {"on_each_member's_sign": {"agree": 2, "disagree": 0}, "on_each_pair's_order": {"agree": 1, "disagree": 0}, "mean_difference": 0.09, "mean_absolute_difference_as_percent_of_the_mean_size": 12.5, "mean_absolute_difference_in_changes_between_members_as_percent_of_their_mean_size": 30.0}, "rev-vdW-DF2 against r²SCAN+rVV10": {"on_each_member's_sign": {"agree": 2, "disagree": 0}, "on_each_pair's_order": {"agree": 1, "disagree": 0}, "mean_difference": -0.025, "mean_absolute_difference_as_percent_of_the_mean_size": 3.5, "mean_absolute_difference_in_changes_between_members_as_percent_of_their_mean_size": 5.0}, "ωB97M-V against r²SCAN+rVV10": {"on_each_member's_sign": {"agree": 2, "disagree": 0}, "on_each_pair's_order": {"agree": 1, "disagree": 0}, "mean_difference": -0.045, "mean_absolute_difference_as_percent_of_the_mean_size": 6.2, "mean_absolute_difference_in_changes_between_members_as_percent_of_their_mean_size": 15.0}, "RPBE against r²SCAN+rVV10": {"on_each_member's_sign": {"agree": 2, "disagree": 0}, "on_each_pair's_order": {"agree": 1, "disagree": 0}, "mean_difference": 0.045, "mean_absolute_difference_as_percent_of_the_mean_size": 6.3, "mean_absolute_difference_in_changes_between_members_as_percent_of_their_mean_size": 35.0}}}, {"quantity": "the largest rise on the whole way from the reactants to the products, any desorption included, in eV", "methods_and_checks": ["Plane-wave PAW DFT on slabs in the DFT code, with no zero-point terms. A learned potential proposed the structures, r²SCAN+rVV10 converged them, and any other method is a single point on those. This sort of step hasn't been checked against measurements. Where 17 saddles from the same search were set against experiments, mostly for small molecules on silicon and metals, r²SCAN+rVV10's energy from the gas was off by 0.38 eV on average (70% of their mean size), and too low in 16. RPBE has no dispersion term, so can put a state that dispersion binds, as it does a large adsorbed molecule, far too high. The methods' agreement is therefore also counted without it."], "members": [{"member": "HCl", "note": "Its own record lists a doubt. It counts from an adsorbed form off the path, and 0.32 eV of it in r²SCAN+rVV10 is only the rise from there to the path's start.", "r²SCAN+rVV10": 0.62, "HSE06-D3(BJ)": 0.68, "rev-vdW-DF2": 0.59, "RPBE": 0.63, "ωB97M-V": 0.56}, {"member": "HF", "note": "Its own record lists a doubt. It counts from an adsorbed form off the path, and 0.77 eV of it in r²SCAN+rVV10 is only the rise from there to the path's start. ", "r²SCAN+rVV10": 0.82, "HSE06-D3(BJ)": 0.94, "rev-vdW-DF2": 0.8, "RPBE": 0.9, "ωB97M-V": 0.79}], "agreement": {"margin": 0.03, "all methods but RPBE": {"on_each_member's_sign": {"agree": 2, "disagree": 0}, "on_each_pair's_order": {"agree": 1, "disagree": 0}}, "all methods": {"on_each_member's_sign": {"agree": 2, "disagree": 0}, "on_each_pair's_order": {"agree": 1, "disagree": 0}}, "HSE06-D3(BJ) against r²SCAN+rVV10": {"on_each_member's_sign": {"agree": 2, "disagree": 0}, "on_each_pair's_order": {"agree": 1, "disagree": 0}, "mean_difference": 0.09, "mean_absolute_difference_as_percent_of_the_mean_size": 12.5, "mean_absolute_difference_in_changes_between_members_as_percent_of_their_mean_size": 30.0}, "rev-vdW-DF2 against r²SCAN+rVV10": {"on_each_member's_sign": {"agree": 2, "disagree": 0}, "on_each_pair's_order": {"agree": 1, "disagree": 0}, "mean_difference": -0.025, "mean_absolute_difference_as_percent_of_the_mean_size": 3.5, "mean_absolute_difference_in_changes_between_members_as_percent_of_their_mean_size": 5.0}, "ωB97M-V against r²SCAN+rVV10": {"on_each_member's_sign": {"agree": 2, "disagree": 0}, "on_each_pair's_order": {"agree": 1, "disagree": 0}, "mean_difference": -0.045, "mean_absolute_difference_as_percent_of_the_mean_size": 6.2, "mean_absolute_difference_in_changes_between_members_as_percent_of_their_mean_size": 15.0}, "RPBE against r²SCAN+rVV10": {"on_each_member's_sign": {"agree": 2, "disagree": 0}, "on_each_pair's_order": {"agree": 1, "disagree": 0}, "mean_difference": 0.045, "mean_absolute_difference_as_percent_of_the_mean_size": 6.3, "mean_absolute_difference_in_changes_between_members_as_percent_of_their_mean_size": 35.0}}}, {"quantity": "the saddle's energy from the gas, in eV", "methods_and_checks": ["Plane-wave PAW DFT on slabs in the DFT code, with no zero-point terms. A learned potential proposed the structures, r²SCAN+rVV10 converged them, and any other method is a single point on those. This sort of step hasn't been checked against measurements. Where 17 saddles from the same search were set against experiments, mostly for small molecules on silicon and metals, r²SCAN+rVV10's energy from the gas was off by 0.38 eV on average (70% of their mean size), and too low in 16. RPBE has no dispersion term, so can put a state that dispersion binds, as it does a large adsorbed molecule, far too high. The methods' agreement is therefore also counted without it."], "members": [{"member": "HCl", "note": "Its own record lists a doubt.", "r²SCAN+rVV10": -0.09, "HSE06-D3(BJ)": -0.03, "rev-vdW-DF2": 0.01, "RPBE": 0.45, "ωB97M-V": 0.01}, {"member": "HF", "note": "Its own record lists a doubt. ", "r²SCAN+rVV10": -0.33, "HSE06-D3(BJ)": -0.12, "rev-vdW-DF2": -0.18, "RPBE": 0.26, "ωB97M-V": -0.23}], "agreement": {"margin": 0.03, "all methods but RPBE": {"on_each_member's_sign": {"agree": 1, "disagree": 0, "too_close_to_tell": 1}, "on_each_pair's_order": {"agree": 1, "disagree": 0}}, "all methods": {"on_each_member's_sign": {"agree": 0, "disagree": 2}, "on_each_pair's_order": {"agree": 1, "disagree": 0}}, "HSE06-D3(BJ) against r²SCAN+rVV10": {"on_each_member's_sign": {"agree": 1, "disagree": 0, "too_close_to_tell": 1}, "on_each_pair's_order": {"agree": 1, "disagree": 0}, "mean_difference": 0.135, "mean_absolute_difference_as_percent_of_the_mean_size": 64.3, "mean_absolute_difference_in_changes_between_members_as_percent_of_their_mean_size": 62.5}, "rev-vdW-DF2 against r²SCAN+rVV10": {"on_each_member's_sign": {"agree": 1, "disagree": 0, "too_close_to_tell": 1}, "on_each_pair's_order": {"agree": 1, "disagree": 0}, "mean_difference": 0.125, "mean_absolute_difference_as_percent_of_the_mean_size": 59.5, "mean_absolute_difference_in_changes_between_members_as_percent_of_their_mean_size": 20.8}, "ωB97M-V against r²SCAN+rVV10": {"on_each_member's_sign": {"agree": 1, "disagree": 0, "too_close_to_tell": 1}, "on_each_pair's_order": {"agree": 1, "disagree": 0}, "mean_difference": 0.1, "mean_absolute_difference_as_percent_of_the_mean_size": 47.6, "mean_absolute_difference_in_changes_between_members_as_percent_of_their_mean_size": 0.0}, "RPBE against r²SCAN+rVV10": {"on_each_member's_sign": {"agree": 0, "disagree": 2}, "on_each_pair's_order": {"agree": 1, "disagree": 0}, "mean_difference": 0.565, "mean_absolute_difference_as_percent_of_the_mean_size": 269.0, "mean_absolute_difference_in_changes_between_members_as_percent_of_their_mean_size": 20.8}}}, {"quantity": "the adsorption energy, in eV", "methods_and_checks": ["Plane-wave PAW DFT on slabs in the DFT code, with no zero-point terms. A learned potential proposed the structures, r²SCAN+rVV10 converged them, and any other method is a single point on those. This sort of step hasn't been checked against measurements. Where 17 saddles from the same search were set against experiments, mostly for small molecules on silicon and metals, r²SCAN+rVV10's energy from the gas was off by 0.38 eV on average (70% of their mean size), and too low in 16. RPBE has no dispersion term, so can put a state that dispersion binds, as it does a large adsorbed molecule, far too high. The methods' agreement is therefore also counted without it."], "members": [{"member": "HCl", "note": "Its own record lists a doubt.", "r²SCAN+rVV10": -0.71, "HSE06-D3(BJ)": -0.7, "rev-vdW-DF2": -0.58, "RPBE": -0.18, "ωB97M-V": -0.56}, {"member": "HF", "note": "Its own record lists a doubt.", "r²SCAN+rVV10": -1.16, "HSE06-D3(BJ)": -1.06, "rev-vdW-DF2": -0.98, "RPBE": -0.64, "ωB97M-V": -1.03}], "agreement": {"margin": 0.03, "all methods but RPBE": {"on_each_member's_sign": {"agree": 2, "disagree": 0}, "on_each_pair's_order": {"agree": 1, "disagree": 0}}, "all methods": {"on_each_member's_sign": {"agree": 2, "disagree": 0}, "on_each_pair's_order": {"agree": 1, "disagree": 0}}, "HSE06-D3(BJ) against r²SCAN+rVV10": {"on_each_member's_sign": {"agree": 2, "disagree": 0}, "on_each_pair's_order": {"agree": 1, "disagree": 0}, "mean_difference": 0.055, "mean_absolute_difference_as_percent_of_the_mean_size": 5.9, "mean_absolute_difference_in_changes_between_members_as_percent_of_their_mean_size": 20.0}, "rev-vdW-DF2 against r²SCAN+rVV10": {"on_each_member's_sign": {"agree": 2, "disagree": 0}, "on_each_pair's_order": {"agree": 1, "disagree": 0}, "mean_difference": 0.155, "mean_absolute_difference_as_percent_of_the_mean_size": 16.6, "mean_absolute_difference_in_changes_between_members_as_percent_of_their_mean_size": 11.1}, "ωB97M-V against r²SCAN+rVV10": {"on_each_member's_sign": {"agree": 2, "disagree": 0}, "on_each_pair's_order": {"agree": 1, "disagree": 0}, "mean_difference": 0.14, "mean_absolute_difference_as_percent_of_the_mean_size": 15.0, "mean_absolute_difference_in_changes_between_members_as_percent_of_their_mean_size": 4.4}, "RPBE against r²SCAN+rVV10": {"on_each_member's_sign": {"agree": 2, "disagree": 0}, "on_each_pair's_order": {"agree": 1, "disagree": 0}, "mean_difference": 0.525, "mean_absolute_difference_as_percent_of_the_mean_size": 56.1, "mean_absolute_difference_in_changes_between_members_as_percent_of_their_mean_size": 2.2}}}, {"quantity": "the reaction energy, in eV", "methods_and_checks": ["Plane-wave PAW DFT on slabs in the DFT code, with no zero-point terms. A learned potential proposed the structures, r²SCAN+rVV10 converged them, and any other method is a single point on those. This sort of step hasn't been checked against measurements. Where 17 saddles from the same search were set against experiments, mostly for small molecules on silicon and metals, r²SCAN+rVV10's energy from the gas was off by 0.38 eV on average (70% of their mean size), and too low in 16. RPBE has no dispersion term, so can put a state that dispersion binds, as it does a large adsorbed molecule, far too high. The methods' agreement is therefore also counted without it."], "members": [{"member": "HCl", "note": "Its own record lists a doubt. Its path ends as *HfF₅–Cl + H (on 1 O).", "r²SCAN+rVV10": -0.34, "HSE06-D3(BJ)": -0.31, "rev-vdW-DF2": -0.19, "RPBE": 0.21, "ωB97M-V": -0.37}, {"member": "HF", "note": "Its own record lists a doubt. Its path ends as *HfF₅–F + H (on 1 O). It's to the lowest product found, which is at another bond or site than the path. The path's own is -0.58 eV in r²SCAN+rVV10. The lowest product also has Hf74–F95 parted, which its energy includes. The lowest product found is another form of *HfF₅–F + H (on 1 O). ", "r²SCAN+rVV10": -1.07, "HSE06-D3(BJ)": -0.93, "rev-vdW-DF2": -0.8, "RPBE": -0.28, "ωB97M-V": -1.03}], "agreement": {"margin": 0.03, "all methods but RPBE": {"on_each_member's_sign": {"agree": 2, "disagree": 0}, "on_each_pair's_order": {"agree": 1, "disagree": 0}}, "all methods": {"on_each_member's_sign": {"agree": 1, "disagree": 1}, "on_each_pair's_order": {"agree": 1, "disagree": 0}}, "HSE06-D3(BJ) against r²SCAN+rVV10": {"on_each_member's_sign": {"agree": 2, "disagree": 0}, "on_each_pair's_order": {"agree": 1, "disagree": 0}, "mean_difference": 0.085, "mean_absolute_difference_as_percent_of_the_mean_size": 12.1, "mean_absolute_difference_in_changes_between_members_as_percent_of_their_mean_size": 15.1}, "rev-vdW-DF2 against r²SCAN+rVV10": {"on_each_member's_sign": {"agree": 2, "disagree": 0}, "on_each_pair's_order": {"agree": 1, "disagree": 0}, "mean_difference": 0.21, "mean_absolute_difference_as_percent_of_the_mean_size": 29.8, "mean_absolute_difference_in_changes_between_members_as_percent_of_their_mean_size": 16.4}, "ωB97M-V against r²SCAN+rVV10": {"on_each_member's_sign": {"agree": 2, "disagree": 0}, "on_each_pair's_order": {"agree": 1, "disagree": 0}, "mean_difference": 0.005, "mean_absolute_difference_as_percent_of_the_mean_size": 5.0, "mean_absolute_difference_in_changes_between_members_as_percent_of_their_mean_size": 9.6}, "RPBE against r²SCAN+rVV10": {"on_each_member's_sign": {"agree": 1, "disagree": 1}, "on_each_pair's_order": {"agree": 1, "disagree": 0}, "mean_difference": 0.67, "mean_absolute_difference_as_percent_of_the_mean_size": 95.0, "mean_absolute_difference_in_changes_between_members_as_percent_of_their_mean_size": 32.9}}}]}